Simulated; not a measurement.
{"formula": "CaGa2Se4", "space_group": "Fddd", "property": "point defect", "of": {"defect": "Li on Ca's site", "site": ["Ca", "16g", 0.125, 0.125, 0.3729]}, "method": {"name": "HSE06 supercell at one k-point, with the atoms held where r²SCAN left them after a search in PBEsol, and corrected for its size", "program": "VASP 6.6.1, with our DFT code for the band gap and the permittivities, and pydefect 0.10.1 for the correction", "known_error": "Only two deep acceptors' levels were checked, which were 0.06 and 0.13 eV deeper than measured; it binds localised holes less deeply than our study in r²SCAN, by up to 2 eV in the widest gaps."}, "notes": ["Only the nearest neighbours are listed, so longer bonds may be left out.", "The remaining notes are on the crystal's structure and ground state.", "The gap in r²SCAN is typically 20 to 30% too narrow, by our tests."], "caution": "Some of these results are doubtful; see the notes after them.", "values": {"host_band_gap_eV": 3.03, "stable_charges": [0, -1], "further_charges_may_be_stable": true, "transition_levels": [{"charges": "0/-1", "above_valence_band_eV": null, "below_conduction_band_eV": null}]}, "structure": {"origin_choice": 2, "cell": {"a": 12.737, "b": 21.107, "c": 21.213}, "sites": [["Ca", "8a", 0.125, 0.125, 0.125], ["Ca", "8b", 0.125, 0.125, 0.625], ["Ca", "16g", 0.125, 0.125, 0.3729], ["Ga", "32h", 0.0848, 0.3044, 0.2497], ["Ga", "32h", 0.1237, 0.2612, 0.7506], ["Se", "32h", 0.0021, 0.0932, 0.2486], ["Se", "32h", 0.016, 0.083, 0.7514], ["Se", "32h", -0.0016, 0.2502, 0.1631], ["Se", "32h", 0.0016, 0.2501, 0.6636]], "relaxed_in": "r²SCAN", "starting_structure": "a measured one from the Crystallography Open Database"}, "ground_state": {"method": "r²SCAN", "program": "our DFT code", "energy_above_hull_meV_per_atom": 0, "magnetic_order": "none"}, "notes_on_the_results": {"notes": ["Charges from +1 to −1 were calculated, in a supercell of 56 atoms whose images lie 12.3 Å apart. There, at one mean-value k-point, away from Γ, VASP relaxed ten defect structures with PBEsol, and then, with r²SCAN, the best at each charge that the defect held. A relaxation stops, often at its first step in the second functional, once it is predicted to gain under 4 meV more in the first or 8 meV in the second, and that gain is counted. One that runs out of steps may have up to 50 meV left. The size correction (after Kumagai and Oba) uses a static permittivity of 9.8 to 12.6 by axis. Of three sites it is on the one that is lowest at a charge of −1, by 0.00 and 0.01 eV in PBEsol. Its other charges were started only there, and on another site its levels may differ.", "VASP then ran HSE06 on two of the defect's structures and on the perfect cell, with the atoms held. Those are the states that were stable in r²SCAN or might become so, and the hybrid hasn't tested any other charge. The valence-band top is the perfect cell's highest level, moved by r²SCAN's step from its k-point to the true top, and the gap of 3.0 eV is HSE06's by our DFT code.", "As the Fermi level rises through the gap, the defect's charge goes from 0 to −1. (0/−1) isn't settled: at a charge of 0, the study in r²SCAN, with self-interaction taken out, traps its hole, and the hybrid binds it less than that study does, and by under 0.6 eV if at all, on a structure from that study. It isn't known whether the defect can turn positive.", "Counting from the valence-band top, the study from r²SCAN's energies, in the same gap, has (0/−1) at 0.43 eV. That study's energy at a charge of 0 isn't plain r²SCAN's, whose self-interaction tends to spread a carrier. The trapped hole's energy is taken from its orbital, as calculated in the same structure without that carrier.", "At a charge of −1, it has 8 Se at 3.07 to 3.32 Å, where Ca had 8 Se at 3.14 to 3.21 Å.", "With self-interaction taken out, the study in r²SCAN traps a hole 0.43 eV from the valence-band top, at a charge of 0. Methods can differ by half an eV or more on such a carrier, even on one structure.", "These further numbers aren't settled. A state at a charge of 0 isn't counted, since a carrier is bound less than in r²SCAN with its self-interaction taken out. If it is counted, then by HSE06's own states, at 0 and −1, (0/−1) lies 0.25 eV above the valence-band top. The energy of so spread a hole depends on the cell. At its one k-point, the perfect crystal's highest filled level lies 0.20 eV below the valence-band top, and the hole gains up to 0.09 eV by exchange with itself.", "No starting structure put a second hole into the first one's distortion, so a state with two may lie lower than any here, which would deepen its level or add one.", "HSE06 often makes so wide a gap too narrow, by a few tenths of an eV or, in the widest, by over 2 eV, so levels may lie further from one edge or both than is given, and one just inside the true gap may be missed.", "The remaining notes are on the crystal's structure and ground state.", "An estimate puts this formula's other structure higher. It rests on a stored DFT result in our DFT code's r²SCAN+rVV10, shifted by a fit to the scale of our DFT code's r²SCAN. Only the shift depends on a structure that a learned potential relaxed."]}, "run_times": {"this_property": ["Our DFT code, r²SCAN single point (56 atoms, 2×2×2 k-mesh): 39 s on 4 vCPUs (AMD EPYC).", "Our DFT code, HSE06 single point with band energies (56 atoms, 4 k-points, bands at 3 k-points): 15 min on 32 vCPUs (AMD EPYC).", "Our DFT code, r²SCAN single point with band energies (56 atoms, 3×3×3 k-mesh, bands at 4 k-points): 35 s on 16 vCPUs (AMD EPYC).", "Our DFT code, r²SCAN DFPT Γ-point phonons, permittivity and Born charges with their ground state (56 atoms, 16 k-points, further k-points of its own for the field's response): 9.6 min on 16 vCPUs (AMD EPYC).", "pydefect, finite-size charge corrections, 18 runs: 2 to 5 s each on 4 vCPUs, summing to 43 s.", "Its runs, timed or not, include those on the perfect crystal, and the semilocal search for the defect's structures."]}}